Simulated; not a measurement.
{"series": "Wet etching by H₃PO₄, with 4 further water molecules: Si–OSiH₃, with F or OSiH₃ on the centre", "what_changes": "the number of OSiH₃ groups on the centre", "about": "These values are gathered from the members' own records, and the series may have further members that aren't given here. A pair of members is compared in the methods that have both. The methods disagree on it if two put it in opposite orders, each by more than any stated margin, and it's otherwise too close to tell if one is within that margin. Signs are counted likewise. A percentage is null where the mean size is within the margin. Agreement between methods doesn't show that they're right.", "quantities": [{"quantity": "the free-energy barrier at 25 °C, in kJ/mol, as the largest rise from the separate reactants, their complex or an intermediate", "methods_and_checks": ["Each cluster is a free molecule, whose name gives the bond that breaks after a dash, or as atoms 1 and 2 of its SMILES, and one step's rate isn't a film's etch rate. The functionals' values are def2-TZVPD single points by PySCF 2.15.1, in SMD water unless another continuum is named, on B3LYP-D4's structures, which a learned potential proposed, and with B3LYP-D4's vibrations. Any CCSD(T) is Psi4 1.11's DLPNO, with MP2's correction to the basis limit and ωB97M-V's solvation. The separate reactants are the cluster alone, and the etchant with its waters, each at 1 mol/L but for water, which is pure. Every method's barrier is along the path whose top is the lowest found by ωB97M-V, though it may start from a minimum beside that path, and every method's highest free energy is on that same path, which needn't be the lowest by the other methods. These calculations missed their check against measurements. ωB97M-V's barriers are 13 kJ/mol (17%) off on average for molecules in water, and order 49 of 53 clearly different pairs rightly, but its differences are about as far off as the measured ones are large. Against films' etch rates it's 27 kJ/mol (30%) off for Si, Ge and their compounds, and 44 (54%) too low for metals' oxides. It orders only 24 of 35 clear pairs of films rightly, and wrongly makes nitride faster than silica in dilute HF, and Ge slower than Si in H₂O₂."], "members": [{"member": "SiF₃–OSiH₃", "note": "Associative.", "ωB97M-V": 38.5, "PBE0-D3(BJ)": 46.9, "r²SCAN-D4": 42.1, "LC-ωPBE-D3(BJ)": 39.4, "ωB97M-V in C-PCM": 48.9}, {"member": "Si(OSiH₃)F₂–OSiH₃", "note": "Associative.", "ωB97M-V": 55.5, "PBE0-D3(BJ)": 56.4, "r²SCAN-D4": 52.2, "LC-ωPBE-D3(BJ)": 55.5, "ωB97M-V in C-PCM": 61.1}], "agreement": {"margin": 4.0, "all methods": {"on_each_member's_sign": {"agree": 2, "disagree": 0}, "on_each_pair's_order": {"agree": 1, "disagree": 0}}, "PBE0-D3(BJ) against ωB97M-V": {"on_each_member's_sign": {"agree": 2, "disagree": 0}, "on_each_pair's_order": {"agree": 1, "disagree": 0}, "mean_difference": 4.65, "mean_absolute_difference_as_percent_of_the_mean_size": 9.9, "mean_absolute_difference_in_changes_between_members_as_percent_of_their_mean_size": 44.1}, "r²SCAN-D4 against ωB97M-V": {"on_each_member's_sign": {"agree": 2, "disagree": 0}, "on_each_pair's_order": {"agree": 1, "disagree": 0}, "mean_difference": 0.15, "mean_absolute_difference_as_percent_of_the_mean_size": 7.3, "mean_absolute_difference_in_changes_between_members_as_percent_of_their_mean_size": 40.6}, "LC-ωPBE-D3(BJ) against ωB97M-V": {"on_each_member's_sign": {"agree": 2, "disagree": 0}, "on_each_pair's_order": {"agree": 1, "disagree": 0}, "mean_difference": 0.45, "mean_absolute_difference_as_percent_of_the_mean_size": 1.0, "mean_absolute_difference_in_changes_between_members_as_percent_of_their_mean_size": 5.3}, "ωB97M-V in C-PCM against ωB97M-V": {"on_each_member's_sign": {"agree": 2, "disagree": 0}, "on_each_pair's_order": {"agree": 1, "disagree": 0}, "mean_difference": 8.0, "mean_absolute_difference_as_percent_of_the_mean_size": 17.0, "mean_absolute_difference_in_changes_between_members_as_percent_of_their_mean_size": 28.2}}}, {"quantity": "the path's highest free energy above the separate reactants at 25 °C, in kJ/mol", "methods_and_checks": ["Each cluster is a free molecule, whose name gives the bond that breaks after a dash, or as atoms 1 and 2 of its SMILES, and one step's rate isn't a film's etch rate. The functionals' values are def2-TZVPD single points by PySCF 2.15.1, in SMD water unless another continuum is named, on B3LYP-D4's structures, which a learned potential proposed, and with B3LYP-D4's vibrations. Any CCSD(T) is Psi4 1.11's DLPNO, with MP2's correction to the basis limit and ωB97M-V's solvation. The separate reactants are the cluster alone, and the etchant with its waters, each at 1 mol/L but for water, which is pure. Every method's barrier is along the path whose top is the lowest found by ωB97M-V, though it may start from a minimum beside that path, and every method's highest free energy is on that same path, which needn't be the lowest by the other methods. These calculations missed their check against measurements. ωB97M-V's barriers are 13 kJ/mol (17%) off on average for molecules in water, and order 49 of 53 clearly different pairs rightly, but its differences are about as far off as the measured ones are large. Against films' etch rates it's 27 kJ/mol (30%) off for Si, Ge and their compounds, and 44 (54%) too low for metals' oxides. It orders only 24 of 35 clear pairs of films rightly, and wrongly makes nitride faster than silica in dilute HF, and Ge slower than Si in H₂O₂."], "members": [{"member": "SiF₃–OSiH₃", "ωB97M-V": 38.5, "PBE0-D3(BJ)": 46.9, "r²SCAN-D4": 37.1, "LC-ωPBE-D3(BJ)": 38.4, "ωB97M-V in C-PCM": 48.9}, {"member": "Si(OSiH₃)F₂–OSiH₃", "ωB97M-V": 55.5, "PBE0-D3(BJ)": 56.4, "r²SCAN-D4": 52.2, "LC-ωPBE-D3(BJ)": 55.5, "ωB97M-V in C-PCM": 61.1}], "agreement": {"margin": 4.0, "all methods": {"on_each_member's_sign": {"agree": 2, "disagree": 0}, "on_each_pair's_order": {"agree": 1, "disagree": 0}}, "PBE0-D3(BJ) against ωB97M-V": {"on_each_member's_sign": {"agree": 2, "disagree": 0}, "on_each_pair's_order": {"agree": 1, "disagree": 0}, "mean_difference": 4.65, "mean_absolute_difference_as_percent_of_the_mean_size": 9.9, "mean_absolute_difference_in_changes_between_members_as_percent_of_their_mean_size": 44.1}, "r²SCAN-D4 against ωB97M-V": {"on_each_member's_sign": {"agree": 2, "disagree": 0}, "on_each_pair's_order": {"agree": 1, "disagree": 0}, "mean_difference": -2.35, "mean_absolute_difference_as_percent_of_the_mean_size": 5.0, "mean_absolute_difference_in_changes_between_members_as_percent_of_their_mean_size": 11.2}, "LC-ωPBE-D3(BJ) against ωB97M-V": {"on_each_member's_sign": {"agree": 2, "disagree": 0}, "on_each_pair's_order": {"agree": 1, "disagree": 0}, "mean_difference": -0.05, "mean_absolute_difference_as_percent_of_the_mean_size": 0.1, "mean_absolute_difference_in_changes_between_members_as_percent_of_their_mean_size": 0.6}, "ωB97M-V in C-PCM against ωB97M-V": {"on_each_member's_sign": {"agree": 2, "disagree": 0}, "on_each_pair's_order": {"agree": 1, "disagree": 0}, "mean_difference": 8.0, "mean_absolute_difference_as_percent_of_the_mean_size": 17.0, "mean_absolute_difference_in_changes_between_members_as_percent_of_their_mean_size": 28.2}}}, {"quantity": "the free energy of the whole reaction with the neutral reagent, between separate molecules with no explicit water at 25 °C, in kJ/mol", "methods_and_checks": ["Each cluster is a free molecule, whose name gives the bond that breaks after a dash, or as atoms 1 and 2 of its SMILES, and one step's rate isn't a film's etch rate. The functionals' values are def2-TZVPD single points by PySCF 2.15.1, in SMD water unless another continuum is named, on B3LYP-D4's structures, which a learned potential proposed, and with B3LYP-D4's vibrations. Any CCSD(T) is Psi4 1.11's DLPNO, with MP2's correction to the basis limit and ωB97M-V's solvation. The separate reactants are the cluster alone, and the etchant with its waters, each at 1 mol/L but for water, which is pure.", "Against eight measured equilibria, ωB97M-V's net reactions are 28 kJ/mol (109%) too favourable for the four in which HF replaces a borate's OH, and 6 (47%) off on average for the rest."], "members": [{"member": "SiF₃–OSiH₃", "ωB97M-V": 25.9, "PBE0-D3(BJ)": 25.7, "r²SCAN-D4": 24.9, "LC-ωPBE-D3(BJ)": 26.6, "CCSD(T)": 26.6, "ωB97M-V in C-PCM": 27.4}, {"member": "Si(OSiH₃)F₂–OSiH₃", "ωB97M-V": 22.4, "PBE0-D3(BJ)": 22.9, "r²SCAN-D4": 22.5, "LC-ωPBE-D3(BJ)": 22.6, "CCSD(T)": 23.3, "ωB97M-V in C-PCM": 24.5}], "agreement": {"margin": 4.0, "all methods": {"on_each_member's_sign": {"agree": 2, "disagree": 0}, "on_each_pair's_order": {"agree": 0, "disagree": 0, "too_close_to_tell": 1}}, "PBE0-D3(BJ) against ωB97M-V": {"on_each_member's_sign": {"agree": 2, "disagree": 0}, "on_each_pair's_order": {"agree": 0, "disagree": 0, "too_close_to_tell": 1}, "mean_difference": 0.15, "mean_absolute_difference_as_percent_of_the_mean_size": 1.4, "mean_absolute_difference_in_changes_between_members_as_percent_of_their_mean_size": null}, "r²SCAN-D4 against ωB97M-V": {"on_each_member's_sign": {"agree": 2, "disagree": 0}, "on_each_pair's_order": {"agree": 0, "disagree": 0, "too_close_to_tell": 1}, "mean_difference": -0.45, "mean_absolute_difference_as_percent_of_the_mean_size": 2.3, "mean_absolute_difference_in_changes_between_members_as_percent_of_their_mean_size": null}, "LC-ωPBE-D3(BJ) against ωB97M-V": {"on_each_member's_sign": {"agree": 2, "disagree": 0}, "on_each_pair's_order": {"agree": 0, "disagree": 0, "too_close_to_tell": 1}, "mean_difference": 0.45, "mean_absolute_difference_as_percent_of_the_mean_size": 1.9, "mean_absolute_difference_in_changes_between_members_as_percent_of_their_mean_size": null}, "CCSD(T) against ωB97M-V": {"on_each_member's_sign": {"agree": 2, "disagree": 0}, "on_each_pair's_order": {"agree": 0, "disagree": 0, "too_close_to_tell": 1}, "mean_difference": 0.8, "mean_absolute_difference_as_percent_of_the_mean_size": 3.3, "mean_absolute_difference_in_changes_between_members_as_percent_of_their_mean_size": null}, "ωB97M-V in C-PCM against ωB97M-V": {"on_each_member's_sign": {"agree": 2, "disagree": 0}, "on_each_pair's_order": {"agree": 0, "disagree": 0, "too_close_to_tell": 1}, "mean_difference": 1.8, "mean_absolute_difference_as_percent_of_the_mean_size": 7.5, "mean_absolute_difference_in_changes_between_members_as_percent_of_their_mean_size": null}}}]}